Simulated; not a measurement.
{"formula": "KAuF4", "space_group": "I4/mcm", "property": "elastic stiffness", "method": {"name": "r²SCAN, from the stresses under strains of about 1% with the atoms relaxed, at 0 K", "program": "dft", "known_error": "In our tests of r²SCAN on semiconductors and insulators without moments, the bulk modulus was typically 6% from the measured one (167 crystals), and the shear modulus 4%, mostly too high (57)."}, "notes": ["The constants are the independent ones, in Voigt's notation, with x along a and y in the plane of a and b.", "The first three moduli are a polycrystal's, as Hill's means of Reuss's and Voigt's bounds, and they give the sound speeds and the Debye temperature. The hydrostatic bulk modulus is a single crystal's, in the limit of zero pressure. The minimum conductivity is Cahill's estimate of what vibrations alone would carry in the same solid fully disordered, at high temperature, and isn't the crystal's.", "An elastically stable crystal can still have unstable vibrations.", "The values leave out spin–orbit coupling.", "The remaining notes are on the crystal's structure and ground state.", "In our tests on compounds of Rh, Ir, Pd, Pt or Au with oxygen or a halogen, the gap in r²SCAN was typically 30 to 50% narrower than HSE06's, which may itself be too wide.", "With spin–orbit coupling a gap in r²SCAN is usually too narrow, so it needn't be nearer the real one than the gap without."], "structure": {"cell": {"a": 5.983, "c": 11.408}, "sites": [["K", "4a", 0, 0, 0.25], ["Au", "4d", 0, 0.5, 0], ["F", "16l", 0.1631, 0.6631, 0.1187]], "relaxed_in": "r²SCAN", "starting_structure": "a measured one from the Crystallography Open Database"}, "values": {"bulk_modulus_GPa": 27.7, "shear_modulus_GPa": 10.9, "young_modulus_GPa": 28.8, "poisson_ratio": 0.33, "elastically_stable": true, "elastic_constants_GPa": {"C11": 34.9, "C12": 20.6, "C13": 24.0, "C33": 46.8, "C44": 13.4, "C66": 13.6}, "density_g_per_cm3": 5.08, "hydrostatic_bulk_modulus_GPa": 27.2, "bulk_modulus_bounds_GPa": [27.2, 28.2], "shear_modulus_bounds_GPa": [10.5, 11.3], "universal_anisotropy_index": 0.43, "bulk_over_shear_modulus": 2.55, "young_moduli_along_x_y_z_GPa": [19.5, 19.5, 26.0], "linear_compressibilities_along_x_y_z_per_TPa": [15.8, 15.8, 5.19], "longitudinal_sound_speed_km_per_s": 2.88, "transverse_sound_speed_km_per_s": 1.46, "mean_sound_speed_km_per_s": 1.64, "debye_temperature_K": 190, "minimum_lattice_thermal_conductivity_W_per_m_K": 0.49}, "measured": ["Measured: density 5.07 g/cm³ (KBrF4 type, powder, X-ray density)."], "ground_state": {"method": "r²SCAN", "program": "dft", "energy_above_hull_meV_per_atom": 0, "magnetic_order": "none"}, "run_times": {"this_property": ["r²SCAN relaxation in a fixed cell for the elastic constants, 4 runs (12 atoms, 5×5×5 k-mesh, 4 steps): 9 to 14 s each on 16 vCPUs (AMD EPYC), summing to 45 s.", "r²SCAN relaxation in a fixed cell for the elastic constants (12 atoms, 5×5×5 k-mesh, 1 step): 11 s on 4 vCPUs (AMD EPYC).", "Together these used 13 vCPU-minutes."]}}